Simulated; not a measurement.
{"step": "SiF* + H* → HF* + Si*", "face": "PtSi(011)", "about": "Part of a network of reactions for the thermal atomic layer deposition of PtSi on itself. The slab was cut from the crystal at rev-vdW-DF2's lattice (a = 5.657, b = 3.626, c = 5.967 Å), and is 8.2 Å thick, with its lowest 50% of atoms held and Si outermost. In rev-vdW-DF2 it had the lowest surface energy of 37 endings of 9 low-index faces that aren't polar, each in its smallest cell, at chemical potentials midway between those of the film's equilibria with its two neighbouring solids. In rev-vdW-DF2's tests of this slab with Cl, CO and an adatom, a finer k-mesh than the energies' moved an energy of adsorption by up to 0.02 eV (1.4%), and more held layers by 0.11 eV (9.7%), where the percentages are of those energies' mean size.", "method": "Plane-wave PAW DFT in our DFT code. rev-vdW-DF2 made the structures and vibrations, from starts that learned potentials proposed, and r²SCAN+rVV10, optB88-vdW and RPBE are single points on those structures. optB88-vdW is close kin to rev-vdW-DF2, so their agreement shows little, and RPBE has no dispersion, so it binds large fragments too weakly. A star marks what is adsorbed. Each fragment is alone in its cell on a clean face, where a film that grows is crowded and rough. Energies are electronic, with no zero-point energy unless they say so. The slab is Pt48Si48, with its lowest 48 atoms held, in a cell of 1.58 nm² by 25 Å, with a dipole correction. Its k-mesh is 2×2 shifted for structures and 2×2 shifted for energies, which are extrapolated from a Gaussian smearing of 0.2 eV. Each energy had a search for lower electronic states. rev-vdW-DF2's also tested for a magnet, and the other methods have spin only where it found one. Wavenumbers are with the slab held still, so by the reduced mass the stretch of a bond to one of its atoms is too low, by up to about half where that atom is much the lighter. Reactants and products are each at their lowest found, and apart, from runs that aren't among those timed here. Atoms count as bonded within 1.22 times the sum of their covalent radii plus 0.1 Å, and hollows of different stacking aren't told apart.", "search": "The learned potential PET-MAD began 18 scans and 40 guesses with the bonds half made, and refined the lowest, which it also tried at 24 other places. Another learned potential climbed from 32 copies of the lowest tops. DFT tried 3 of the lowest paths, and a lower one may exist. Moves between sites and conformers are taken to be faster than the step. One calculator jumped between all these structures, which is the likely cause of any warning on its trajectory's energy.", "known_errors": ["Against 15 barriers of small molecules on Ru, Rh, Ir and NiAl, derived from measurements (three are those of functionals that match molecular beams, one of them RPBE), the mean absolute error was 0.41 eV (46% of the mean size) in rev-vdW-DF2, 0.50 (55%) in r²SCAN+rVV10, 0.35 (39%) in optB88-vdW and 0.16 (18%) in RPBE. On average rev-vdW-DF2 put the 7 from the gas 0.56 eV (77%) too low, the 5 splittings on the surface 0.29 eV (31%) too low and the 3 recombinations 0.28 eV (22%) too high. In rev-vdW-DF2, 29 differences between them of over 0.2 eV (0.87 on average) were 58% off, and 86% had the right sign. So rev-vdW-DF2 missed our pass mark (0.2 eV and 25%, with differences under 50% off and 85% right in sign). RPBE met it. Trends between faces are barely tested. No measured case had a halogen, a precursor or a large ligand, or was on Mo or a silicide.", "A random 162 steps were searched again on PET-MAD alone, about three times as hard and from another seed. In rev-vdW-DF2 its top was over 0.1 eV lower (about 14% of a typical barrier) in 24, and that much higher in 11. Only 10 of the lower ones were converged saddles that lead to the products, and those were at most 0.5 eV lower.", "As a test of the program alone, VASP made r²SCAN+rVV10 single points on the same structures for 1099 steps of smaller fragments without spin. Its barriers differed from our DFT code's by a mean 0.004 eV (0.6% of their mean size), and by at most 0.03."], "outcome": "The top is a saddle that was converged on DFT's forces, with a negative curvature along its mode. DFT relaxations from its two sides gave the structures before and after it. Those could stop at 0.05 eV/Å, so either may be a shelf and no true minimum.", "top_above_the_reactants_eV": {"rev-vdW-DF2": 2.0, "r²SCAN+rVV10": 2.2, "optB88-vdW": 2.08, "RPBE": 1.98, "range": "0.22 eV, 11% of their mean size (0.20 eV without RPBE)"}, "reaction_energy_eV": {"rev-vdW-DF2": 1.94, "r²SCAN+rVV10": 2.09, "optB88-vdW": 2.0, "RPBE": 1.79, "range": "0.30 eV, 15% of their mean size (0.15 eV without RPBE)", "signs": "agree"}, "rates": {"about": "By transition-state theory, at kT/h over the highest in free energy of the top and the two sides, with no tunnelling, diffusion or count of equivalent paths. Where two fragments meet, a constant is per site, and is to be multiplied by both coverages. The adsorbate's atoms vibrate harmonically on a rigid slab, with imaginary modes and those under 50 cm⁻¹ raised to that, which understates the entropy of what is loosely bound.", "°C": [200, 300, 400], "forward": {"rev-vdW-DF2_zero_point_change_to_the_top_eV": -0.09, "rev-vdW-DF2_prefactor_over_the_top_at_300_°C_per_s": "8.8e+12", "log10_rate_constant_per_s": {"rev-vdW-DF2": [-7.5, -3.9, -1.3], "r²SCAN+rVV10": [-9.6, -5.6, -2.8], "optB88-vdW": [-8.2, -4.5, -1.9], "RPBE": [-7.2, -3.7, -1.2], "range": [2.4, 1.9, 1.6], "range_without_RPBE": [2.1, 1.7, 1.5]}}, "backward": {"rev-vdW-DF2_zero_point_change_to_the_top_eV": -0.1, "rev-vdW-DF2_prefactor_over_the_top_at_300_°C_per_s": "1.9e+11", "log10_rate_constant_per_s": {"rev-vdW-DF2": [11.6, 11.5, 11.4], "r²SCAN+rVV10": [11.2, 11.1, 11.1], "optB88-vdW": [11.5, 11.4, 11.4], "RPBE": [10.3, 10.4, 10.5], "range": [1.3, 1.1, 0.9], "range_without_RPBE": [0.4, 0.4, 0.3]}}}, "in_rev-vdW-DF2": {"apart": {"SiF*": "Si to 2 Pt and 1 Si", "H*": "H to 1 Si", "HF*": "no bond to the slab", "Si*": "Si to 1 Pt and 2 Si"}, "along_the_path": {"before": {"eV_against_the_top_on_the_structures_mesh": -1.86, "parting_F1–Si2_Å": 1.62, "forming_F1–H3_Å": 3.2, "bonded": "Si to 1 Pt and 2 Si; H to 1 Si"}, "top": {"eV_against_the_top_on_the_structures_mesh": 0.0, "parting_F1–Si2_Å": 2.1, "forming_F1–H3_Å": 1.09, "bonded": "Si to 1 Pt and 2 Si"}, "after": {"eV_against_the_top_on_the_structures_mesh": -0.11, "parting_F1–Si2_Å": 2.77, "forming_F1–H3_Å": 0.96, "bonded": "Si to 1 Pt and 2 Si"}}, "at_the_top": {"bonds_to_the_slab_Å": {"Si2–Si(s)": [2.44, 2.48], "Si2–Pt(s)": [2.51]}, "own_bonds_Å": {"F1–Si2": 2.1, "F1–H3": 1.09}, "bader_charge_e": 0.38, "bader_charges_e": {"F1": -0.75, "Si2": 0.67, "H3": 0.46}, "work_function_eV": {"clean": 5.07, "with_it": 5.04}, "d_band_centre_of_the_bonded_atoms_when_clean_eV": -3.28, "largest_move_of_a_slab_atom_Å": 0.11, "wavenumbers_cm-1": "318i 73 138 237 238 255 695 810 1051", "structure_Å": "F1 0.00 0.00 1.91; Si2 1.27 -1.56 1.28; H3 -0.60 0.73 1.35; Pt(s) 0.96 -1.27 -1.20; Si(s) 0.76 -3.62 0.01; Si(s) 3.26 -1.05 -0.03"}}, "run_times": ["a search for a fragment's poses with the learned potential PET-MAD (98 atoms): 120 s on 16 vCPUs (AMD EPYC).", "a search for a step's saddles with the learned potential PET-MAD (99 atoms): 1,549 s on 16 vCPUs (AMD EPYC).", "rev-vdW-DF2 search for a saddle and its ends in our DFT code, with the learned potential PET-MAD choosing the steps, 2 runs (99 atoms): 448 to 1,020 s each on 16 vCPUs (AMD EPYC).", "rev-vdW-DF2 relaxation of a slab in our DFT code (96 atoms): 43 s on 16 vCPUs (AMD EPYC).", "rev-vdW-DF2 single point on a slab in our DFT code, with a search for lower electronic states, 3 runs (96 to 99 atoms): 25 to 295 s each on 16 vCPUs (AMD EPYC).", "r²SCAN+rVV10 single point on a slab in our DFT code, with a search for lower electronic states, 2 runs (96 to 99 atoms): 137 to 220 s each on 16 vCPUs (AMD EPYC).", "optB88-vdW single point on a slab in our DFT code, with a search for lower electronic states, 2 runs (96 to 99 atoms): 42 to 52 s each on 16 vCPUs (AMD EPYC).", "RPBE single point on a slab in our DFT code, with a search for lower electronic states, 2 runs (96 to 99 atoms): 25 to 30 s each on 16 vCPUs (AMD EPYC).", "searches for saddles and their ends with a learned potential, and not DFT (99 atoms): 30 s on one shared H100.", "rev-vdW-DF2 force constants of an adsorbate by finite differences in our DFT code (99 atoms): 764 s on 16 vCPUs (Intel Xeon)."]}